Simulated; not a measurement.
{"formula": "ScPd6Zn5", "space_group": "Cmmm", "property": "electric field gradients and quadrupole couplings", "method": {"name": "r²SCAN", "program": "our DFT code", "known_error": "In our tests on 74 crystals, 83 quadrupole couplings of various elements lay typically 10% from the measured ones, and within 25% four times in five, though small ones can be far off."}, "notes": ["The gradients are for atoms at rest. Vzz is the tensor's principal value of largest size. A coupling is the size of eQVzz/h, for the isotope's tabulated quadrupole moment Q (Stone, IAEA, INDC(NDS)-0833, 2021). A site's number counts its element's sites in the structure's order."], "caution": "Some of these results are doubtful; see the notes after them.", "structure": {"cell": {"a": 4.081, "b": 12.284, "c": 6.936}, "sites": [["Sc", "2a", 0, 0, 0], ["Pd", "4l", 0, 0.5, 0.2569], ["Pd", "8n", 0, 0.1687, 0.2573], ["Zn", "2d", 0, 0, 0.5], ["Zn", "4i", 0, 0.3287, 0], ["Zn", "4j", 0, 0.3359, 0.5]], "relaxed_in": "r²SCAN", "starting_structure": "a calculated one from the Alexandria database"}, "values": {"sites": {"Sc": {"Vzz_1e21_V_per_m2": -1.19, "asymmetry": 0.48, "Vzz_axis": "along c", "isotope": "45Sc", "quadrupole_coupling_size_MHz": 6.36, "highest_NQR_line_MHz": 1.33}, "Pd1": {"Vzz_1e21_V_per_m2": -5.31, "asymmetry": 0.79, "isotope": "105Pd", "quadrupole_coupling_size_MHz": 84.8, "highest_NQR_line_MHz": 23.2}, "Pd2": {"Vzz_1e21_V_per_m2": 5.56, "asymmetry": 0.16, "isotope": "105Pd", "quadrupole_coupling_size_MHz": 88.7, "highest_NQR_line_MHz": 26.5}, "Zn1": {"Vzz_1e21_V_per_m2": -2.45, "asymmetry": 0.24, "isotope": "67Zn", "quadrupole_coupling_size_MHz": 7.21, "highest_NQR_line_MHz": 2.14}, "Zn2": {"Vzz_1e21_V_per_m2": -2.09, "asymmetry": 0.27, "isotope": "67Zn", "quadrupole_coupling_size_MHz": 6.17, "highest_NQR_line_MHz": 1.83}, "Zn3": {"Vzz_1e21_V_per_m2": -1.65, "asymmetry": 0.11, "isotope": "67Zn", "quadrupole_coupling_size_MHz": 4.86, "highest_NQR_line_MHz": 1.45}}}, "ground_state": {"method": "r²SCAN", "program": "our DFT code", "energy_above_hull_meV_per_atom": 6, "magnetic_order": "none"}, "notes_on_the_results": {"notes": ["The gradient at Pd1 and Pd2 is what is left of large parts that cancel. In our repeats of gradients over 0.3 × 10²¹ V/m² that passed our other checks, our DFT code's and VASP's sizes differed by over a quarter at 3 of 36 sites of Pd and 12 of 55 of Pt.", "At Pd1, Pd2, Zn1, Zn2 and Zn3, a coarser mesh of k-points may change the gradient by up to a quarter, or by 0.04 × 10²¹ V/m² where it is small."]}, "run_times": {"this_property": ["Our DFT code, r²SCAN single point with electric field gradients (12 atoms, 1,120 k-points): 23 s on 16 vCPUs (AMD EPYC).", "Our DFT code, r²SCAN single point with electric field gradients (12 atoms, 480 k-points): 37 s on 4 vCPUs (AMD EPYC).", "Together these used 8.6 vCPU-minutes."]}}